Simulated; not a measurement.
{"material": "amorphous SiO₂/largely crystalline HfO₂ with an oxide layer of 75% Ta and 25% Cs", "family": "dipole layers between amorphous silica and largely crystalline hafnia", "design": {"dopant": "Ta", "codopant": "Cs", "share": 25}, "added_cations_1e14_per_cm2": {"Cs": 1.81, "Ta": 5.44}, "method": "Learned potentials made this structure. NEP89 quenched the two films, and PET-MAD relaxed them, and then, with every mass set to 25 u, melted the middle of the stack at 5000 K, held it at 3200 K for 4.5 ps, cooled it to 1400 K in 9 ps and then to 100 K, and relaxed it. r²SCAN at 500 eV (PAW, Γ point, dipole correction) then relaxed it for up to 12 steps, towards 0.12 eV/Å. Atoms tagged 0 stayed where the potentials put them, and those tagged 2 moved as one body. The undoped stacks' and crystalline oxides' values were calculated beforehand in the DFT code, with the same PAW files. A threshold shift is the vacuum step of a blank, which is the same stack with a layer of HfO₂, less this stack's.", "check_against_measurements": "This method missed its check: for six elements, differences between mean shifts were 0.32 V off, where 0.25 was allowed and predicting no change gives 0.44. That supports a large change's direction, and not its size. The other quantities are unchecked. No measured shift was compared for Cs.", "limits": "There is no silicon channel, gate metal or fixed charge, and the layer was put at the interface by hand. The potentials have no explicit long-range electrostatics. PET-MAD's energies favour large dipoles more than r²SCAN's do, so it probably exaggerates differences between layers. The slab's free faces can set its gap. The melt's height is fixed by an assumed volume for each oxide, which the added thickness mostly repeats.", "note": "This is one small glass. Its step scatters from glass to glass by 0.6 to 1.2 V, depending on the layer, so only the mean of many is a prediction. A state's shares are as the DFT code divides it among the atoms, and another division would give other shares.", "zero_of_the_shifts": "The blank only adds HfO₂ to HfO₂, which should shift nothing, yet its vacuum step lies 0.26 ± 0.05 V from that of the stack with no layer, for an unknown cause. So the zero of these shifts is unsure by about that much, and those from the blank were mostly more negative than the measured ones.", "threshold_shift_of_all_cells_V": {"mean": -0.837, "standard_error": 0.093, "cells": 128, "mean_from_the_stack_with_no_layer": -0.572}, "r2SCAN": {"vacuum_step_hafnia_less_silica_eV": -1.238, "slab_gap_eV": 3.6, "highest_filled_state_shares": {"Si": 0.04, "O": 0.94, "Hf": 0.0, "Ta": 0.0, "Cs": 0.01}, "lowest_empty_state_shares": {"Si": 0.0, "O": 0.38, "Hf": 0.17, "Ta": 0.46, "Cs": 0.0}, "threshold_shift_V": -0.135, "largest_force_left_eV_per_angstrom": 0.091, "dopants": {"Cs": {"effective_coordination_number": 6.18, "oxygen_bond_angstrom": 3.186, "share_of_its_oxygens_on_Si": 0.43, "share_of_its_oxygens_on_Hf": 0.5}, "Ta": {"effective_coordination_number": 4.92, "oxygen_bond_angstrom": 1.938, "share_of_its_oxygens_on_Si": 0.11, "share_of_its_oxygens_on_Hf": 0.7}}, "Si_O_Si_bridges": 46, "oxygens_on_one_Si": 4, "O_O_bonds": 0}, "structure_from_the_learned_potentials": {"cell_angstrom": [10.5, 10.5, 30.0], "elements": "Si Si Si O Si O Si O O O O Si Si Si Si O O Si O Si Si O O Si O Si O O Si O O Si O Si O Si Si O Si Si Si O O O O O O O O Si O O O O Si O O O O O O O O O O O O O O O O O O Hf Hf O O O O O O O O O Hf O O O O O O O O Hf O O O Hf O Hf O O Hf O Hf Hf Hf O O O Hf O O Hf Hf O O Hf O O Hf Hf O O O Hf Hf O O Hf Hf O Hf O O O O Hf Hf O O Hf O O Ta Ta Cs Ta Ta O O O O O O O O Ta O Cs O O Ta O O O O O", "tags": "101111000111011101011101101001101000010001110000010101001001000001010111211112112111222122212111221211221122222222112222112121111211212112121221111111111111111111111111", "positions_angstrom": [[2.629, 6.658, 11.576], [4.583, 10.281, 6.201], [5.535, 6.183, 11.184], [1.821, 8.601, 17.5], [7.076, 10.235, 13.799], [8.194, 3.757, 10.168], [7.96, 3.932, 8.587], [3.571, 0.845, 5.443], [2.392, 4.998, 7.705], [1.892, 2.317, 11.9], [5.769, 6.888, 9.743], [8.493, 6.312, 11.839], [2.43, 1.911, 5.96], [3.133, 1.307, 11.542], [4.472, 3.347, 10.35], [3.004, 0.778, 9.995], [4.439, 0.126, 7.804], [1.755, 3.812, 11.266], [9.932, 1.533, 7.46], [9.278, 3.576, 11.346], [8.953, 0.539, 11.53], [4.223, 6.73, 12.015], [4.771, 2.489, 8.982], [0.112, 8.476, 11.807], [5.378, 4.591, 10.82], [3.667, 1.329, 8.606], [2.833, 6.708, 9.952], [2.744, 3.464, 5.532], [8.448, 7.494, 6.758], [9.453, 7.483, 12.495], [7.31, 1.783, 20.905], [3.612, 7.319, 6.488], [1.996, 5.224, 12.076], [7.721, 10.218, 6.02], [0.664, 5.128, 5.839], [2.115, 6.365, 8.537], [6.062, 6.389, 8.227], [9.144, 2.106, 12.031], [2.249, 4.91, 6.08], [8.604, 1.15, 8.313], [9.87, 1.815, 5.856], [2.929, 3.855, 10.14], [10.2, 10.044, 12.048], [8.758, 6.423, 10.231], [9.361, 3.34, 5.518], [0.924, 1.578, 5.391], [7.606, 2.42, 8.128], [9.434, 7.773, 8.036], [8.337, 8.736, 5.718], [9.935, 7.135, 9.376], [4.711, 6.505, 7.366], [4.481, 2.249, 11.551], [7.852, 10.403, 7.632], [7.593, 10.424, 12.204], [9.651, 4.77, 6.262], [9.295, 4.494, 7.834], [0.596, 6.113, 9.013], [6.132, 10.405, 5.674], [3.072, 6.178, 5.432], [8.942, 4.823, 12.369], [4.128, 8.732, 5.902], [7.008, 7.414, 7.452], [8.808, 6.131, 5.928], [6.715, 4.896, 8.216], [2.352, 7.602, 7.498], [3.768, 7.096, 15.918], [8.712, 0.802, 5.276], [0.024, 8.368, 10.208], [2.51, 1.845, 7.587], [8.898, 0.716, 9.883], [6.886, 6.432, 12.076], [0.241, 3.829, 10.719], [8.682, 1.763, 24.65], [3.325, 7.126, 20.588], [8.488, 0.008, 20.589], [2.065, 8.79, 20.894], [1.369, 1.748, 17.376], [8.652, 3.514, 22.696], [9.819, 1.722, 21.062], [7.365, 8.666, 20.742], [0.998, 8.749, 24.724], [4.639, 8.793, 21.022], [1.698, 6.708, 19.454], [4.096, 7.68, 18.787], [4.807, 5.251, 23.18], [8.686, 8.755, 24.66], [8.65, 0.002, 22.704], [4.088, 9.642, 15.696], [5.927, 3.504, 22.884], [3.437, 1.756, 24.662], [8.655, 7.013, 22.694], [6.996, 0.06, 19.123], [0.682, 7.007, 22.895], [3.186, 3.464, 20.553], [6.906, 6.978, 19.015], [9.857, 5.335, 20.874], [3.438, 8.746, 24.65], [7.396, 7.004, 24.276], [4.606, 1.713, 21.061], [10.062, 5.259, 23.181], [1.095, 5.884, 17.14], [8.798, 5.219, 17.652], [7.391, 3.509, 24.276], [3.403, 6.985, 22.702], [0.631, 8.741, 19.463], [3.211, 0.014, 20.616], [10.062, 8.754, 23.193], [3.397, 0.008, 22.705], [3.398, 3.495, 22.696], [3.436, 5.242, 24.656], [10.063, 1.757, 23.188], [0.996, 1.757, 24.718], [0.993, 5.257, 24.714], [7.394, 0.006, 24.284], [5.868, 8.798, 19.195], [0.183, 2.877, 14.687], [0.675, 3.507, 22.898], [2.147, 0.002, 24.294], [6.247, 8.752, 24.708], [0.676, 0.004, 22.91], [8.351, 3.54, 20.563], [6.914, 5.321, 17.784], [6.242, 5.255, 24.705], [3.78, 5.248, 18.015], [8.683, 5.263, 24.647], [0.056, 5.241, 18.806], [5.891, 1.72, 19.466], [4.092, 5.261, 20.987], [6.125, 8.926, 17.185], [2.146, 6.998, 24.287], [2.786, 0.024, 17.236], [2.059, 1.738, 20.831], [4.806, 1.756, 23.186], [7.41, 5.363, 20.866], [6.244, 1.762, 24.709], [4.174, 2.834, 18.887], [9.644, 7.227, 19.091], [4.814, 8.75, 23.183], [0.594, 1.827, 19.371], [5.922, 0.006, 22.9], [9.828, 8.734, 21.095], [2.146, 3.503, 24.285], [5.928, 7.001, 22.885], [1.561, 3.85, 19.48], [8.348, 6.97, 20.559], [3.89, 0.608, 14.384], [9.465, 8.265, 15.892], [5.493, 8.049, 15.719], [4.09, 3.564, 17.081], [9.669, 3.29, 19.033], [5.787, 3.992, 16.564], [6.351, 8.74, 14.152], [2.597, 3.975, 16.012], [1.614, 7.844, 12.155], [4.006, 1.637, 16.548], [9.881, 10.452, 19.127], [5.728, 0.718, 13.962], [1.651, 2.373, 15.475], [3.278, 0.108, 12.623], [7.897, 2.989, 14.794], [3.176, 2.309, 14.172], [4.402, 0.028, 18.91], [2.702, 6.786, 17.45], [6.503, 6.521, 16.16], [6.841, 3.492, 19.034], [8.223, 0.064, 14.794], [1.828, 0.006, 19.099], [1.988, 0.382, 15.329]]}, "structure_after_r2SCAN": {"cell_angstrom": [10.5, 10.5, 30.0], "elements": "Si Si Si O Si O Si O O O O Si Si Si Si O O Si O Si Si O O Si O Si O O Si O O Si O Si O Si Si O Si Si Si O O O O O O O O Si O O O O Si O O O O O O O O O O O O O O O O O O Hf Hf O O O O O O O O O Hf O O O O O O O O Hf O O O Hf O Hf O O Hf O Hf Hf Hf O O O Hf O O Hf Hf O O Hf O O Hf Hf O O O Hf Hf O O Hf Hf O Hf O O O O Hf Hf O O Hf O O Ta Ta Cs Ta Ta O O O O O O O O Ta O Cs O O Ta O O O O O", "tags": "101111000111011101011101101001101000010001110000010101001001000001010111211112112111222122212111221211221122222222112222112121111211212112121221111111111111111111111111", "positions_angstrom": [[2.704, 6.705, 11.558], [4.583, 10.281, 6.201], [5.604, 6.216, 11.183], [2.623, 9.502, 17.769], [7.423, 10.632, 13.726], [8.253, 3.777, 10.163], [7.96, 3.932, 8.587], [3.571, 0.845, 5.443], [2.392, 4.998, 7.705], [1.999, 2.412, 11.983], [5.806, 6.915, 9.736], [8.557, 6.38, 11.847], [2.43, 1.911, 5.96], [3.211, 1.387, 11.571], [4.532, 3.394, 10.328], [3.032, 0.806, 10.042], [4.439, 0.126, 7.804], [1.83, 3.882, 11.289], [9.932, 1.533, 7.46], [9.366, 3.655, 11.32], [9.153, 0.633, 11.478], [4.29, 6.771, 11.988], [4.771, 2.489, 8.982], [0.206, 8.529, 11.765], [5.453, 4.625, 10.801], [3.667, 1.329, 8.606], [2.86, 6.714, 9.932], [2.744, 3.464, 5.532], [8.448, 7.494, 6.758], [9.532, 7.563, 12.464], [8.166, 2.718, 21.108], [3.612, 7.319, 6.488], [2.062, 5.291, 12.089], [7.721, 10.218, 6.02], [0.664, 5.128, 5.839], [2.115, 6.365, 8.537], [6.062, 6.389, 8.227], [9.333, 2.185, 12.01], [2.249, 4.91, 6.08], [8.604, 1.15, 8.313], [9.87, 1.815, 5.856], [2.988, 3.902, 10.15], [10.389, 10.122, 11.985], [8.789, 6.464, 10.237], [9.361, 3.34, 5.518], [0.924, 1.578, 5.391], [7.606, 2.42, 8.128], [9.434, 7.773, 8.036], [8.337, 8.736, 5.718], [9.96, 7.159, 9.372], [4.711, 6.505, 7.366], [4.568, 2.297, 11.521], [7.852, 10.403, 7.632], [7.791, 10.531, 12.112], [9.651, 4.77, 6.262], [9.295, 4.494, 7.834], [0.602, 6.117, 9.015], [6.132, 10.405, 5.674], [3.072, 6.178, 5.432], [9.029, 4.889, 12.357], [4.128, 8.732, 5.902], [7.008, 7.414, 7.452], [8.808, 6.131, 5.928], [6.715, 4.896, 8.216], [2.352, 7.602, 7.498], [4.479, 7.928, 16.142], [8.712, 0.802, 5.276], [0.084, 8.394, 10.173], [2.51, 1.845, 7.587], [9.018, 0.766, 9.848], [6.949, 6.485, 12.081], [0.333, 3.898, 10.702], [9.542, 2.732, 24.85], [4.187, 8.084, 20.797], [9.345, 0.955, 20.782], [2.925, 9.75, 21.07], [2.207, 2.739, 17.573], [9.511, 4.483, 22.896], [10.681, 2.681, 21.262], [8.213, 9.623, 20.935], [1.857, 9.718, 24.924], [5.498, 9.747, 21.211], [2.546, 7.612, 19.692], [4.945, 8.579, 18.98], [5.666, 6.22, 23.38], [9.545, 9.724, 24.86], [9.509, 0.971, 22.904], [4.789, 10.493, 15.898], [6.786, 4.474, 23.084], [4.296, 2.725, 24.862], [9.514, 7.982, 22.895], [7.863, 1.004, 19.301], [1.541, 7.976, 23.095], [4.067, 4.423, 20.738], [7.766, 7.927, 19.209], [10.707, 6.295, 21.095], [4.297, 9.715, 24.85], [8.255, 7.973, 24.476], [5.474, 2.673, 21.263], [10.922, 6.228, 23.382], [1.887, 6.762, 17.355], [9.615, 6.175, 17.899], [8.25, 4.478, 24.476], [4.262, 7.954, 22.902], [1.482, 9.709, 19.658], [4.073, 0.972, 20.818], [10.922, 9.723, 23.393], [4.256, 0.977, 22.906], [4.257, 4.464, 22.896], [4.295, 6.211, 24.856], [10.922, 2.726, 23.388], [1.855, 2.726, 24.919], [1.852, 6.226, 24.914], [8.253, 0.975, 24.484], [6.721, 9.743, 19.361], [0.956, 3.703, 14.942], [1.534, 4.476, 23.098], [3.006, 0.972, 24.494], [7.106, 9.721, 24.908], [1.535, 0.973, 23.11], [9.201, 4.479, 20.784], [7.744, 6.219, 18.044], [7.101, 6.224, 24.906], [4.549, 6.12, 18.212], [9.542, 6.232, 24.847], [0.888, 6.171, 19.049], [6.75, 2.657, 19.666], [4.963, 6.221, 21.183], [6.884, 9.848, 17.347], [3.005, 7.968, 24.487], [3.63, 0.963, 17.452], [2.934, 2.701, 21.034], [5.665, 2.725, 23.386], [8.266, 6.318, 21.051], [7.103, 2.731, 24.909], [5.044, 3.775, 19.085], [10.506, 8.18, 19.305], [5.673, 9.719, 23.384], [1.466, 2.795, 19.588], [6.781, 0.975, 23.1], [10.679, 9.703, 21.297], [3.006, 4.472, 24.485], [6.787, 7.97, 23.086], [2.413, 4.799, 19.703], [9.202, 7.934, 20.757], [4.329, 1.119, 14.342], [10.229, 8.938, 15.969], [6.169, 8.835, 15.98], [4.921, 4.465, 17.24], [10.518, 4.239, 19.254], [6.647, 4.837, 16.788], [6.687, 9.211, 14.203], [3.505, 4.844, 16.023], [1.707, 7.913, 12.118], [4.758, 2.572, 16.787], [10.741, 11.408, 19.326], [6.152, 1.204, 13.828], [2.484, 3.246, 15.652], [3.462, 0.35, 12.802], [8.654, 3.244, 15.18], [3.818, 2.885, 14.184], [5.266, 0.967, 19.113], [3.467, 7.669, 17.717], [7.255, 7.382, 16.429], [7.706, 4.426, 19.259], [8.656, 0.457, 14.622], [2.687, 0.98, 19.3], [2.678, 1.201, 15.604]]}, "run_times": ["melt and quench of 2 cells with the learned potential PET-MAD, 64 runs (168 atoms): 2,110 to 6,771 s each on 4 vCPUs (AMD EPYC, Intel Xeon).", "r²SCAN relaxation, 128 runs (168 atoms): 144 to 1,174 s each on 16 vCPUs (AMD EPYC, Intel Xeon).", "HSE06 single point, 4 runs (168 atoms): 467 to 1,101 s each on 16 vCPUs (AMD EPYC)."]}